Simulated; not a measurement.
{"formula": "Ba6Sb3P", "space_group": "P2_1/c", "property": "relaxed structure and formation energy", "method": {"name": "r²SCAN+rVV10", "program": "dft", "known_error": "On compounds with a large volume per atom in our tests, it missed measured formation enthalpies by 0.06 eV per atom and volumes by 1.7% on average. Its competing phases and elements may have used one too. Put on one zero, their energies agreed within 0.13 meV per atom in nine of ten, but about one magnetic run in fifty ended in another state."}, "notes": ["A learned potential took the relaxation's first steps, and DFT finished it. No distortion of lower symmetry was looked for, except any that an order of spins or orbitals brings, so the crystal may be unstable against one.", "The values with spin–orbit coupling rest on a further run, with no atom moved. All the others leave it out.", "The hull is built from a list of measured and predicted phases of these elements, in the same method. Most of those were relaxed by a learned potential and then loosely by DFT, which in a few left the potential's cell as it was.", "A label such as Ba1 counts that element's sites, in the structure's order.", "The formation energy is relative to bcc Ba, rhombohedral Sb and black P (measured enthalpies usually start from red P or else from white P, which lies higher).", "Our list of phases has no other structure of this formula, so none was compared.", "Without spin–orbit coupling, a narrow gap in r²SCAN+rVV10 of a compound of Sb, Te, Hg or Tl can be too wide as well as too narrow."], "structure": {"cell": {"a": 8.389, "b": 9.039, "c": 14.513, "beta": 125.22}, "sites": [["Ba", "4e", 0.1278, 0.1798, 0.433], ["Ba", "4e", 0.2537, 0.6968, 0.4284], ["Ba", "4e", 0.4038, 0.0724, 0.2597], ["Sb", "2a", 0, 0, 0], ["Sb", "4e", 0.2211, 0.0806, 0.7491], ["P", "2d", 0.5, 0, 0.5]], "relaxed_in": "r²SCAN+rVV10", "before_relaxation": {"source": "a calculated one from the Alexandria database", "space_group": "P2_1/c", "cell": {"a": 8.444, "b": 9.093, "c": 14.688, "beta": 124.74}, "sites": [["Ba", "4e", 0.1287, 0.1789, 0.4338], ["Ba", "4e", 0.2503, 0.6979, 0.4261], ["Ba", "4e", 0.4013, 0.0704, 0.2595], ["Sb", "2a", 0, 0, 0], ["Sb", "4e", 0.2188, 0.0804, 0.7476], ["P", "2d", 0.5, 0, 0.5]]}}, "values": {"formation_energy_eV_per_atom": -1.232, "energy_above_hull_meV_per_atom": 57, "cohesive_energy_eV_per_atom": 3.76, "band_gap_eV": 1.11, "gap_is_direct": true, "least_direct_gap_eV": 1.11, "density_g_per_cm3": 4.51, "volume_Å3_per_atom": 44.95, "magnetic_order": "none", "formation_energy_with_spin_orbit_eV_per_atom": -1.235, "band_gap_with_spin_orbit_eV": 1.04, "least_direct_gap_with_spin_orbit_eV": 1.04, "dimensions_of_bonding": 3, "is_polar": false, "nearest_neighbours_Å": {"Ba–P": 3.14, "Ba–Sb": 3.36}, "neighbours": {"Ba1": "1 P at 3.14 Å, 4 Sb at 3.42 to 4.28 Å and 6 Ba at 4.29 to 4.51 Å", "Ba2": "1 P at 3.22 Å, 4 Sb (3 at 3.36 to 3.84 and 1 at 4.32 Å) and 2 Ba at 4.25 and 4.29 Å", "Ba3": "1 P at 3.16 Å and 3 Sb (1 at 3.37, 1 at 3.46 and 1 at 3.51 Å) [BaPSb₃, with angles of 90 to 138°]", "Sb1": "6 Ba (2 at 3.36, 2 at 3.37 and 2 at 3.42 Å) [octahedron, angles 83 to 97°]", "Sb2": "8 Ba at 3.46 to 4.32 Å", "P": "6 Ba (2 at 3.14, 2 at 3.16 and 2 at 3.22 Å) [PBa₆ octahedron, angles 84 to 96°]"}, "lowest_mixture_of_other_formulas": [{"formula": "Ba3Sb2", "space_group": "Pnma", "share_of_atoms": 0.75, "formation_energy_eV_per_atom": -1.299, "structure_is_from": "our own calculations"}, {"formula": "Ba3P2", "space_group": "I-42d", "share_of_atoms": 0.25, "formation_energy_eV_per_atom": -1.259, "structure_is_from": "the Materials Project"}], "energy_above_that_mixture_meV_per_atom": 57}, "notes_on_the_results": {"notes": ["The relaxed crystal is itself among the listed phases, one from Alexandria.", "No moments survive from a start with parallel spins.", "The band gap is direct, at Γ."]}, "run_times": {"relaxation_and_ground_state": ["The learned potential PET-MAD, first guess at the structure, which DFT may not use (20 atoms): 22 s on 4 vCPUs (AMD EPYC).", "r²SCAN+rVV10 single point (20 atoms, 12 k-points, spin-polarised): 14 s on 16 vCPUs (AMD EPYC).", "r²SCAN+rVV10 single point (20 atoms, 8 k-points): 22 s on 4 vCPUs (AMD EPYC).", "r²SCAN+rVV10 relaxation, 2 runs (20 atoms): 22 s (12 k-points, 6 steps) and 27 s (54 k-points, 2 steps) on 16 vCPUs (AMD EPYC).", "r²SCAN+rVV10 single point with band energies, 3 runs (20 atoms, 12 k-points): from 16 s (bands at 17 k-points) to 27 s (bands at 55 k-points) on 16 vCPUs (AMD EPYC), summing to 65 s.", "r²SCAN+rVV10+SOC single point with band energies (20 atoms, 8 k-points, bands at 11 k-points): 28 s on 16 vCPUs (AMD EPYC).", "Together these used 45 vCPU-minutes."]}}